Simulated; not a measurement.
{"formula": "Ce4S3Cl", "space_group": "Cmmm", "property": "magnetic ground state among collinear orders", "method": {"name": "r²SCAN", "program": "dft", "known_error": "On compounds of Ce, Yb and the actinides in our tests, it told rightly whether a magnet has a net moment or is an antiferromagnet in 29 of 41, and gave moments to 30 of 43 that have no magnetic order. Its competing phases and elements may have used any of our builds. Put on one zero, their energies agreed within 0.13 meV per atom in nine of ten, but about one magnetic run in fifty ended in another state."}, "notes": ["The moments are spins alone, and a site's is that within a sphere whose radius is about 0.4 of its atom's shortest bond.", "A label such as Ce1 counts that element's sites, in the structure's order.", "The polarisation is averaged over about 0.1 eV.", "r²SCAN leaves the 4f electron of trivalent Ce at the Fermi level, which can make an insulator a metal. A partly filled 4f shell has several states in r²SCAN, and a calculation can end in one that is up to 0.1 eV per atom above the lowest.", "r²SCAN can give a metal moments that are too large, or that the real one lacks, and can choose the wrong order.", "The moment on Ce is the spin alone, without the orbital moment, which opposes the spin and is usually larger."], "caution": "Some of these results are doubtful; see the notes after them.", "structure": {"cell": {"a": 8.181, "b": 11.617, "c": 4.112}, "sites": [["Ce", "4g", 0.2636, 0, 0], ["Ce", "4j", 0, 0.2566, 0.5], ["S", "2c", 0.5, 0, 0.5], ["S", "4e", 0.25, 0.25, 0], ["Cl", "2d", 0, 0, 0.5]], "relaxed_in": "r²SCAN", "starting_structure": "a calculated one from the Alexandria database"}, "values": {"magnetic_order": "ferromagnetic", "kind_of_order_is_decided_in_this_method": false, "net_moment_μB_per_formula_unit": 4.68, "magnetisation_T": 0.28, "site_moments_μB": {"Ce1": 1.04, "Ce2": 1.03}, "spin_polarisation_at_fermi_level_percent": 27, "list_of_orders": [{"order": "spins opposed in none of the Ce1–Ce1 pairs at 3.85 Å, half of the Ce1–Ce2 pairs at 3.97 Å, all of the Ce2–Ce2 pairs at 5.62 Å, none of the Ce1–Ce1 pairs at 5.62 Å and none at 5.81 Å", "energy_meV_per_magnetic_atom": -39}, {"order": "spins opposed in all of the Ce1–Ce1 pairs at 3.85 Å, half of the Ce1–Ce2 pairs at 3.97 Å, all of the Ce2–Ce2 pairs at 5.62 Å, all of the Ce1–Ce1 pairs at 5.62 Å and half at 5.81 Å", "energy_meV_per_magnetic_atom": -37}, {"order": "spins opposed in all of the Ce1–Ce1 pairs at 3.85 Å, half of the Ce1–Ce2 pairs at 3.97 Å, none of the Ce2–Ce2 pairs at 5.62 Å, none of the Ce1–Ce1 pairs at 5.62 Å and half at 5.81 Å", "energy_meV_per_magnetic_atom": -36}, {"order": "spins opposed in all of the Ce1–Ce1 pairs at 3.85 Å, half of the Ce1–Ce2 pairs at 3.97 Å, all of the Ce2–Ce2 pairs at 5.62 Å, all of the Ce1–Ce1 pairs at 5.62 Å and all at 5.81 Å", "energy_meV_per_magnetic_atom": -34}, {"order": "parallel spins", "energy_meV_per_magnetic_atom": 0}]}, "ground_state": {"method": "r²SCAN", "program": "dft", "energy_above_hull_meV_per_atom": 17}, "notes_on_the_results": {"notes": ["By their coarse meshes of k-points, the list's energies can be several meV off.", "The magnetic order is undecided, since the lowest states are too close to rank with confidence. One of them has opposed spins and no net moment, and the values are for another. The pairs that S or Cl bridges at over 140° are Ce–S–Ce at 5.65 Å (180°) and 5.81 Å (180°); and Ce–Cl–Ce at 5.96 Å (180°).", "This is the lowest state found from 25 collinear starts. The list's distances and energies, per Ce, are from rougher runs with fewer k-points, on the structure to which parallel spins first relaxed. With the two compared states relaxed and with the full k-points, the best other state (spins opposed in all of the Ce1–Ce1 pairs at 3.85 Å, half of Ce1–Ce2 at 3.97 Å, none of Ce2–Ce2 at 5.62 Å, none of Ce1–Ce1 at 5.62 Å and half at 5.81 Å) lies 2.3 meV per Ce higher. The list leaves out further states, from −35 up.", "Parallel spins gain 13.7 meV per Ce by a distortion that changes the crystal's symmetry, to which an opposed order led, and the comparison allows for that. Much of that gain may come from another filling of the f orbitals, and not from the atoms' moves.", "A distortion to a lower symmetry strains the crystal by up to 0.4%, which is averaged out in the structure that is given.", "The list's differences are far larger than the final runs', so its states probably have other fillings of the orbitals, and those differences aren't couplings of the spins."]}}